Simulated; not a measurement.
{"series": "Ions by the loss of Cl from CHClIₙ, in the gas", "what_changes": "the number of I ligands, n", "about": "These values are gathered from the members' own records, and the series may have further members that aren't given here. A pair of members is compared in the methods that have both. The methods disagree on it if two put it in opposite orders, each by more than any stated margin, and it's otherwise too close to tell if one is within that margin. Signs are counted likewise. A percentage is null where the mean size is within the margin. Agreement between methods doesn't show that they're right.", "quantities": [{"quantity": "the threshold at 0 K of dissociative attachment, with the electron on what is lost, in eV", "methods_and_checks": ["A threshold is the least energy that an electron has to bring for the parts at rest, with no barrier or resonance calculated, and a negative one means that the step gives out energy. Single points in PySCF, in a triple-zeta basis with diffuse functions (quadruple zeta for CCSD(T)), on ωB97X-D3(BJ) structures, with a shared spin–orbit shift and, unless the value is vertical, zero-point energy. A member may never have been made. Each ion has the lowest form that any start reached. Other isomers weren't searched for, and may lie lower. Thresholds of attachment aren't checked against measurements."], "members": [{"member": "e⁻ + CHCl → CH + Cl⁻", "note": "The methods disagree on the spin of CHCl: the triplet is lower in PBE0-D3(BJ), by up to 0.04 eV. The relaxed CHCl is taken as the singlet in every method. In the reference determinant of CCSD(T), CHCl is a mixture of spins (⟨S²⟩ is 0.42, against 0.00 for a pure singlet), which makes CCSD(T) less sure.", "ωB97M-V": 0.51, "PBE0-D3(BJ)": 0.6, "r²SCAN-D4": 0.75, "B2GP-PLYP-D3(BJ)": 0.41, "CCSD(T)": 0.42}, {"member": "e⁻ + CHClI → CHI + Cl⁻", "note": "The methods disagree on the spin of CHI: the triplet is lower in PBE0-D3(BJ) and r²SCAN-D4, by up to 0.25 eV. The relaxed CHI is taken as the singlet in every method. In the reference determinant of CCSD(T), CHI is a mixture of spins (⟨S²⟩ is 0.48, against 0.00 for a pure singlet), which makes CCSD(T) less sure.", "ωB97M-V": 0.15, "PBE0-D3(BJ)": 0.46, "r²SCAN-D4": 0.42, "B2GP-PLYP-D3(BJ)": 0.22, "CCSD(T)": 0.1}, {"member": "e⁻ + CHClI2 → CHI2 + Cl⁻", "ωB97M-V": -0.44, "PBE0-D3(BJ)": -0.47, "r²SCAN-D4": -0.63, "B2GP-PLYP-D3(BJ)": -0.45, "CCSD(T)": -0.46}], "agreement": {"margin": 0.05, "all methods": {"on_each_member's_sign": {"agree": 3, "disagree": 0}, "on_each_pair's_order": {"agree": 3, "disagree": 0}}, "PBE0-D3(BJ) against ωB97M-V": {"on_each_member's_sign": {"agree": 3, "disagree": 0}, "on_each_pair's_order": {"agree": 3, "disagree": 0}, "mean_difference": 0.123, "mean_absolute_difference_as_percent_of_the_mean_size": 39.1, "mean_absolute_difference_in_changes_between_members_as_percent_of_their_mean_size": 35.8}, "r²SCAN-D4 against ωB97M-V": {"on_each_member's_sign": {"agree": 3, "disagree": 0}, "on_each_pair's_order": {"agree": 3, "disagree": 0}, "mean_difference": 0.107, "mean_absolute_difference_as_percent_of_the_mean_size": 63.6, "mean_absolute_difference_in_changes_between_members_as_percent_of_their_mean_size": 48.4}, "B2GP-PLYP-D3(BJ) against ωB97M-V": {"on_each_member's_sign": {"agree": 3, "disagree": 0}, "on_each_pair's_order": {"agree": 3, "disagree": 0}, "mean_difference": -0.0133, "mean_absolute_difference_as_percent_of_the_mean_size": 16.4, "mean_absolute_difference_in_changes_between_members_as_percent_of_their_mean_size": 17.9}, "CCSD(T) against ωB97M-V": {"on_each_member's_sign": {"agree": 3, "disagree": 0}, "on_each_pair's_order": {"agree": 3, "disagree": 0}, "mean_difference": -0.0533, "mean_absolute_difference_as_percent_of_the_mean_size": 14.5, "mean_absolute_difference_in_changes_between_members_as_percent_of_their_mean_size": 7.4}}}, {"quantity": "the threshold at 0 K of dissociative ionisation, in eV", "methods_and_checks": ["A threshold is the least energy that an electron has to bring for the parts at rest, with no barrier or resonance calculated, and a negative one means that the step gives out energy. Single points in PySCF, in a triple-zeta basis with diffuse functions (quadruple zeta for CCSD(T)), on ωB97X-D3(BJ) structures, with a shared spin–orbit shift and, unless the value is vertical, zero-point energy. A member may never have been made. Each ion has the lowest form that any start reached. Other isomers weren't searched for, and may lie lower. The check that follows covers only the members that are marked as within it. On 16 measured thresholds of dissociative ionisation (of halomethanes, three hydrides and three carbonyls), ωB97M-V is off by a mean of 0.25 eV (2.1%), which passes the limit of 3% that was set beforehand, as do its trends."], "members": [{"member": "e⁻ + CHCl → CH⁺ + Cl + 2 e⁻", "note": "It's within the check. The methods disagree on the spin of CHCl: the triplet is lower in PBE0-D3(BJ), by up to 0.04 eV. The relaxed CHCl is taken as the singlet in every method. In the reference determinant of CCSD(T), CHCl is a mixture of spins (⟨S²⟩ is 0.42, against 0.00 for a pure singlet), which makes CCSD(T) less sure.", "ωB97M-V": 14.77, "PBE0-D3(BJ)": 15.11, "r²SCAN-D4": 15.27, "B2GP-PLYP-D3(BJ)": 14.7, "CCSD(T)": 14.53}, {"member": "e⁻ + CHClI → CHI⁺ + Cl + 2 e⁻", "ωB97M-V": 12.37, "PBE0-D3(BJ)": 12.45, "r²SCAN-D4": 12.39, "B2GP-PLYP-D3(BJ)": 12.19, "CCSD(T)": 12.14}, {"member": "e⁻ + CHClI2 → CHI2⁺ + Cl + 2 e⁻", "note": "It's within the check.", "ωB97M-V": 10.97, "PBE0-D3(BJ)": 10.87, "r²SCAN-D4": 10.74, "B2GP-PLYP-D3(BJ)": 10.74, "CCSD(T)": 10.8}], "agreement": {"margin": 0.05, "all methods": {"on_each_member's_sign": {"agree": 3, "disagree": 0}, "on_each_pair's_order": {"agree": 3, "disagree": 0}}, "PBE0-D3(BJ) against ωB97M-V": {"on_each_member's_sign": {"agree": 3, "disagree": 0}, "on_each_pair's_order": {"agree": 3, "disagree": 0}, "mean_difference": 0.107, "mean_absolute_difference_as_percent_of_the_mean_size": 1.4, "mean_absolute_difference_in_changes_between_members_as_percent_of_their_mean_size": 11.6}, "r²SCAN-D4 against ωB97M-V": {"on_each_member's_sign": {"agree": 3, "disagree": 0}, "on_each_pair's_order": {"agree": 3, "disagree": 0}, "mean_difference": 0.0967, "mean_absolute_difference_as_percent_of_the_mean_size": 2.0, "mean_absolute_difference_in_changes_between_members_as_percent_of_their_mean_size": 19.2}, "B2GP-PLYP-D3(BJ) against ωB97M-V": {"on_each_member's_sign": {"agree": 3, "disagree": 0}, "on_each_pair's_order": {"agree": 3, "disagree": 0}, "mean_difference": -0.16, "mean_absolute_difference_as_percent_of_the_mean_size": 1.3, "mean_absolute_difference_in_changes_between_members_as_percent_of_their_mean_size": 4.2}, "CCSD(T) against ωB97M-V": {"on_each_member's_sign": {"agree": 3, "disagree": 0}, "on_each_pair's_order": {"agree": 3, "disagree": 0}, "mean_difference": -0.213, "mean_absolute_difference_as_percent_of_the_mean_size": 1.7, "mean_absolute_difference_in_changes_between_members_as_percent_of_their_mean_size": 1.8}}}, {"quantity": "the threshold at 0 K of dissociative attachment, with the electron on what remains, in eV", "methods_and_checks": ["A threshold is the least energy that an electron has to bring for the parts at rest, with no barrier or resonance calculated, and a negative one means that the step gives out energy. Single points in PySCF, in a triple-zeta basis with diffuse functions (quadruple zeta for CCSD(T)), on ωB97X-D3(BJ) structures, with a shared spin–orbit shift and, unless the value is vertical, zero-point energy. A member may never have been made. Each ion has the lowest form that any start reached. Other isomers weren't searched for, and may lie lower. Thresholds of attachment aren't checked against measurements."], "members": [{"member": "e⁻ + CHCl → CH⁻ + Cl", "note": "The methods disagree on the spin of CHCl: the triplet is lower in PBE0-D3(BJ), by up to 0.04 eV. The relaxed CHCl is taken as the singlet in every method. In the reference determinant of CCSD(T), CHCl is a mixture of spins (⟨S²⟩ is 0.42, against 0.00 for a pure singlet), which makes CCSD(T) less sure.", "ωB97M-V": 2.86, "PBE0-D3(BJ)": 2.73, "r²SCAN-D4": 2.79, "B2GP-PLYP-D3(BJ)": 2.73, "CCSD(T)": 2.75}, {"member": "e⁻ + CHClI → CHI⁻ + Cl", "ωB97M-V": 2.04, "PBE0-D3(BJ)": 2.14, "r²SCAN-D4": 2.05, "B2GP-PLYP-D3(BJ)": 2.01, "CCSD(T)": 1.92}, {"member": "e⁻ + CHClI2 → CHI2⁻ + Cl", "ωB97M-V": 1.25, "PBE0-D3(BJ)": 1.27, "r²SCAN-D4": 1.15, "B2GP-PLYP-D3(BJ)": 1.23, "CCSD(T)": 1.13}], "agreement": {"margin": 0.05, "all methods": {"on_each_member's_sign": {"agree": 3, "disagree": 0}, "on_each_pair's_order": {"agree": 3, "disagree": 0}}, "PBE0-D3(BJ) against ωB97M-V": {"on_each_member's_sign": {"agree": 3, "disagree": 0}, "on_each_pair's_order": {"agree": 3, "disagree": 0}, "mean_difference": -0.00333, "mean_absolute_difference_as_percent_of_the_mean_size": 4.1, "mean_absolute_difference_in_changes_between_members_as_percent_of_their_mean_size": 14.3}, "r²SCAN-D4 against ωB97M-V": {"on_each_member's_sign": {"agree": 3, "disagree": 0}, "on_each_pair's_order": {"agree": 3, "disagree": 0}, "mean_difference": -0.0533, "mean_absolute_difference_as_percent_of_the_mean_size": 2.9, "mean_absolute_difference_in_changes_between_members_as_percent_of_their_mean_size": 6.8}, "B2GP-PLYP-D3(BJ) against ωB97M-V": {"on_each_member's_sign": {"agree": 3, "disagree": 0}, "on_each_pair's_order": {"agree": 3, "disagree": 0}, "mean_difference": -0.06, "mean_absolute_difference_as_percent_of_the_mean_size": 2.9, "mean_absolute_difference_in_changes_between_members_as_percent_of_their_mean_size": 6.8}, "CCSD(T) against ωB97M-V": {"on_each_member's_sign": {"agree": 3, "disagree": 0}, "on_each_pair's_order": {"agree": 3, "disagree": 0}, "mean_difference": -0.117, "mean_absolute_difference_as_percent_of_the_mean_size": 5.7, "mean_absolute_difference_in_changes_between_members_as_percent_of_their_mean_size": 0.6}}}]}